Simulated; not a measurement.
{"formula": "C10H18N2O6Zn2", "space_group": "P2_1/c", "property": "orbital make-up of the electronic states", "method": {"name": "r²SCAN+rVV10, with Löwdin's projections of the states", "program": "our DFT code", "known_error": "In our tests on 61 crystals, our DFT code and VASP agreed within 0.05 eV on a centre and 1 point on a share nine times in ten, but another choice of orbitals often changes a share by 10 to 60% of itself, and typically moves a centre by 0.1 eV, or by 0.3 for an early metal's d and 0.7 for a metal's p."}, "notes": ["Our DFT code projects the states on free atoms' orbitals, made orthogonal by Löwdin's method, and our own script averages over energy, so counts and shares are approximate.", "A shell's centre is the mean energy of the middle 80% of its filled states, over all its element's atoms, and its marks are the means around their 10% and 90% points. Its count includes its share of the bonds, so a formally empty shell has one too.", "In our tests against measurement (in arXiv:1505.05245 and arXiv:2007.11150), r²SCAN put the d states of Zn and Cd 1.6 to 3.2 eV too high.", "Energies are from the valence-band top, and states are counted down to −12 eV, or −17 for Zn 3d. A shell may have gaps between its marks, so its centre is a mean and needn't be a level. Weight in a distant band can pull a mark far out, and the centre too.", "The shares of the highest filled and the lowest empty state are means over any states that are degenerate with them. Those within 0.3 eV can differ, since a flatter band nearby can outweigh that state.", "The remaining notes are on the crystal's structure and ground state.", "The gap in r²SCAN+rVV10 is typically 20 to 30% too narrow, by our tests."], "caution": "Some of these results are doubtful; see the notes after them.", "structure": {"cell": {"a": 7.598, "b": 12.971, "c": 6.431, "beta": 108.49}, "sites": [["N", "4e", 0.1577, 0.0624, 0.1281], ["H", "4e", 0.0403, 0.042, 0.3776], ["H", "4e", 0.1079, 0.5749, 0.7776], ["H", "4e", 0.1891, 0.7484, 0.7326], ["H", "4e", 0.2195, 0.5652, 0.4612], ["H", "4e", 0.2322, 0.0569, 0.8393], ["H", "4e", 0.3403, 0.0923, 0.4408], ["H", "4e", 0.4006, 0.5153, 0.8065], ["H", "4e", 0.3742, 0.6139, 0.1739], ["H", "4e", 0.4887, 0.1114, 0.0507], ["Zn", "4e", 0.0645, 0.2136, 0.1007], ["C", "4e", 0.0431, 0.001, 0.2307], ["C", "4e", 0.1534, 0.0108, 0.9212], ["C", "4e", 0.3502, 0.0644, 0.2845], ["C", "4e", 0.4619, 0.2469, 0.2198], ["C", "4e", 0.4866, 0.1308, 0.2156], ["O", "4e", 0.0579, 0.7299, 0.1819], ["O", "4e", 0.3043, 0.2157, 0.7139], ["O", "4e", 0.4033, 0.6969, 0.7728]], "relaxed_in": "r²SCAN+rVV10", "starting_structure": "a measured one from the Crystallography Open Database"}, "values": {"filled_shells": {"N 2p": {"electrons_per_atom": 3.6, "centre_eV": -4.85, "lower_mark_eV": -10.1, "upper_mark_eV": -0.6}, "H 1s": {"electrons_per_atom": 0.7, "centre_eV": -5.11, "lower_mark_eV": -9.7, "upper_mark_eV": -2.3}, "Zn 3d": {"electrons_per_atom": 9.9, "centre_eV": -4.23, "lower_mark_eV": -5.7, "upper_mark_eV": -2.2}, "C 2p": {"electrons_per_atom": 2.7, "centre_eV": -5.04, "lower_mark_eV": -8.5, "upper_mark_eV": -2.4}, "O 2p": {"electrons_per_atom": 4.9, "centre_eV": -2.93, "lower_mark_eV": -6.9, "upper_mark_eV": -0.4}}, "shares_within_0.3_eV_of_the_valence_band_top_percent": {"O 2p": 53, "N 2p": 17, "C 2p": 12, "H 1s": 7, "Zn 3d": 7, "the rest": 5}, "shares_within_0.3_eV_of_the_conduction_band_bottom_percent": {"C 2p": 18, "H 1s": 16, "O 2p": 10, "N 2p": 2, "the rest": 53}, "shares_of_the_highest_filled_state_percent": {"O 2p": 63, "C 2p": 17, "N 2p": 9, "H 1s": 4, "Zn 3d": 3, "the rest": 4}, "shares_of_the_lowest_empty_state_percent": {"H 1s": 16, "C 2p": 6, "O 2p": 3, "N 2p": 1, "the rest": 74}}, "ground_state": {"method": "r²SCAN+rVV10", "program": "our DFT code", "energy_above_hull_meV_per_atom": 108, "magnetic_order": "none"}, "notes_on_the_results": {"notes": ["What a shell has below the lowest energy that is counted, as in the 2s bands of N, O and F, is left out, so its count can be short. That limit may run through a band here, so the marks and centres of N 2p may depend on it.", "The rest of the states lies in shells that aren't named, such as most elements' outer s, or in no orbital, as between the atoms. At the conduction-band bottom it is so large that the named shells are a poor description. Most metals' empty p shells aren't projected on, so their neighbours' counts and shares take in part of that weight."]}, "run_times": {"this_property": ["Our DFT code, r²SCAN+rVV10 single point with density of states (76 atoms, 48 k-points, 360-point k-mesh for the density of states): 2.1 min on 16 vCPUs (AMD EPYC)."]}}